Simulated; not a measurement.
{"formula": "RbCaZrF7", "space_group": "Cmcm", "property": "orbital make-up of the electronic states", "method": {"name": "r²SCAN, with Löwdin's projections of the states", "program": "our DFT code", "known_error": "In our tests on 61 crystals, our DFT code and VASP agreed within 0.05 eV on a centre and 1 point on a share nine times in ten, but another choice of orbitals often changes a share by 10 to 60% of itself, and typically moves a centre by 0.1 eV, or by 0.3 for an early metal's d and 0.7 for a metal's p."}, "notes": ["Our DFT code projects the states on free atoms' orbitals, made orthogonal by Löwdin's method, and our own script averages over energy, so counts and shares are approximate.", "A shell's centre is the mean energy of the middle 80% of its filled states, over all its element's atoms, and its marks are the means around their 10% and 90% points. Its count includes its share of the bonds, so a formally empty shell has one too.", "What a shell has below the lowest energy that is counted, as in the 2s bands of N, O and F, is left out, so its count can be short.", "Energies are from the valence-band top, and states are counted down to −12 eV, or −17 for Rb 4p. A shell may have gaps between its marks, so its centre is a mean and needn't be a level. Weight in a distant band can pull a mark far out, and the centre too.", "The shares of the highest filled and the lowest empty state are means over any states that are degenerate with them. Those within 0.3 eV can differ, since a flatter band nearby can outweigh that state.", "The rest of the states lies in shells that aren't named, such as most elements' outer s, or in no orbital, as between the atoms. Most metals' empty p shells aren't projected on, so their neighbours' counts and shares take in part of that weight.", "The empty d shell of Ca is projected on for the shares, and not for the counts.", "The d shell of Ca is wide enough to take in part of the neighbours' states, so its weight in the filled states can be too high.", "These states are calculated without spin–orbit coupling, which would split Rb 4p.", "The remaining notes are on the crystal's structure and ground state.", "The gap of a halide in r²SCAN is typically 25 to 35% too narrow, by our tests."], "structure": {"cell": {"a": 6.884, "b": 11.13, "c": 8.542}, "sites": [["Rb", "4a", 0, 0, 0], ["Ca", "4c", 0, 0.3097, 0.25], ["Zr", "4c", 0, 0.6958, 0.25], ["F", "4c", 0, 0.5123, 0.25], ["F", "8f", 0, 0.2938, 0.5134], ["F", "8g", 0.1759, 0.8505, 0.25], ["F", "8g", 0.2068, 0.1435, 0.25]], "relaxed_in": "r²SCAN", "starting_structure": "a calculated one from the Materials Project"}, "values": {"filled_shells": {"Rb 4p": {"electrons_per_atom": 6.0, "centre_eV": -6.86, "lower_mark_eV": -6.9, "upper_mark_eV": -6.7}, "Zr 4d": {"electrons_per_atom": 1.5, "centre_eV": -2.8, "lower_mark_eV": -3.5, "upper_mark_eV": -2.1}, "F 2p": {"electrons_per_atom": 5.7, "centre_eV": -1.66, "lower_mark_eV": -2.9, "upper_mark_eV": -0.5}}, "shares_within_0.3_eV_of_the_valence_band_top_percent": {"F 2p": 98, "Ca 3d": 1, "the rest": 1}, "shares_within_0.3_eV_of_the_conduction_band_bottom_percent": {"Zr 4d": 82, "F 2p": 13, "Ca 3d": 2, "the rest": 3}, "shares_of_the_highest_filled_state_percent": {"F 2p": 99, "Ca 3d": 1}, "shares_of_the_lowest_empty_state_percent": {"Zr 4d": 79, "F 2p": 10, "Ca 3d": 7, "the rest": 3}}, "ground_state": {"method": "r²SCAN", "program": "our DFT code", "energy_above_hull_meV_per_atom": 0, "magnetic_order": "none"}, "notes_on_the_results": {"notes": ["The highest energy at which Rb 4p holds most of the states is −6.69 eV, and the next band begins 2.90 eV above that."]}, "run_times": {"this_property": ["Our DFT code, r²SCAN single point with density of states, 2 runs (20 atoms, 75 k-points, 700-point k-mesh for the density of states): 22 to 25 s each on 16 vCPUs (AMD EPYC).", "Of these, the runs added for the analysis of the shells (methods run: r²SCAN) used 6.7 vCPU-minutes.", "Of these, the runs added for the analysis of the band edges (methods run: r²SCAN) used 5.9 vCPU-minutes.", "A calculation may also rest on runs that weren't added for it."]}}